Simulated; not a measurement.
{"formula": "(H3O)UO2(HSeO3)(SeO4)", "space_group": "P2_1/c", "property": "spin–orbit splittings at the band edges", "method": {"name": "r²SCAN with spin–orbit coupling", "program": "dft", "known_error": "In our tests on 11 semiconductors with no atom heavier than tellurium, r²SCAN's split-off energies were typically 5% under the measured ones (in Carrier and Wei, arXiv:cond-mat/0403409), while its gaps are usually too narrow, and its spin splittings have had only one test against measurement (Sakano et al., arXiv:1205.3005)."}, "notes": ["The bands, and so the gap, were made self-consistent with spin–orbit coupling, with no atom moved.", "The crystal has an inversion, which with time reversal keeps every level twofold, so no band's spins are split.", "Coordinates of k are in the reciprocal axes of the conventional cell.", "The remaining notes are on the crystal's structure and ground state.", "Where empty 5f levels set the gap, that in r²SCAN+rVV10 can be far narrower than a hybrid functional's, and we haven't tested it against measurement.", "With spin–orbit coupling a gap in r²SCAN+rVV10 is usually too narrow, so it needn't be nearer the real one than the gap without."], "caution": "The crystal's structure or ground state is in some doubt; see the notes after the results.", "values": {"r²SCAN_gap_without_the_coupling_eV": 2.79, "r²SCAN_gap_with_the_coupling_eV": 2.42, "valence_top_at": "zone-boundary point k = (0.5, 0, 0)", "conduction_bottom_at": "zone-boundary point k = (0.5, 0, 0)", "valence_spin_splitting_meV": 0, "valence_spin_splitting_coefficient_α_eV_Å": 0, "conduction_spin_splitting_meV": 0, "conduction_spin_splitting_coefficient_α_eV_Å": 0}, "structure": {"cell": {"a": 7.92, "b": 10.517, "c": 11.818, "beta": 121.04}, "sites": [["U", "4e", 0.1811, 0.201, 0.3008], ["H", "4e", 0.2682, 0.6075, 0.6582], ["H", "4e", 0.3332, -0.0158, 0.0781], ["H", "4e", 0.3335, 0.6682, 0.5614], ["H", "4e", 0.5144, 0.6752, 0.3727], ["Se", "4e", 0.2657, 0.5383, 0.2323], ["Se", "4e", 0.2907, 0.6299, 0.9167], ["O", "4e", 0.0745, 0.6852, 0.8801], ["O", "4e", 0.0972, 0.5704, 0.2731], ["O", "4e", 0.229, 0.1156, 0.1912], ["O", "4e", 0.1364, 0.2203, 0.9153], ["O", "4e", 0.2945, 0.0224, 0.45], ["O", "4e", 0.2582, 0.5954, 0.5703], ["O", "4e", 0.3152, 0.1157, 0.7644], ["O", "4e", 0.3449, 0.6612, 0.8036], ["O", "4e", 0.4856, 0.5874, 0.3841], ["O", "4e", 0.4486, 0.7068, 0.0543]], "relaxed_in": "r²SCAN+rVV10", "starting_structure": "a calculated one from the Materials Project"}, "ground_state": {"method": "r²SCAN+rVV10", "program": "dft", "energy_above_hull_meV_per_atom": 7, "magnetic_order": "none"}, "notes_on_the_results": {"notes": ["Without the coupling, neither edge is a threefold level that lies clear of the other bands, so no split-off energy is given.", "The remaining notes are on the crystal's structure and ground state.", "The crystal's relaxation moved far from the starting structure.", "The ground state's band edges weren't searched for again with spin–orbit coupling, so its gap with that may be too wide."]}, "run_times": {"this_property": ["r²SCAN single point, 2 runs (68 atoms): 21 s (12 k-points) and 38 s (48 k-points) on 16 vCPUs (Intel Xeon).", "r²SCAN single point with band energies, 3 runs (68 atoms, 12 k-points): from 23 s (bands at 11 k-points) to 64 s (bands at 56 k-points) on 16 vCPUs (Intel Xeon), summing to 2.1 min.", "r²SCAN+SOC single point with band energies (68 atoms, 12 k-points, with a search for the band edges over many further k-points): 62 s on 16 vCPUs (Intel Xeon).", "Together these used 66 vCPU-minutes."]}}